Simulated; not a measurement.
{"formula": "LaSiP3", "space_group": "P2_1/c", "property": "point defect", "of": {"defect": "S on P's site", "site": ["P", "4e", 0.3213, 0.7099, 0.7429]}, "method": {"name": "DD-RSH-CAM supercell at one k-point, with the atoms held where r²SCAN left them after a search in PBEsol, and corrected for its size", "program": "VASP 6.6.1, with our DFT code for the band gap and the permittivities, and pydefect 0.10.1 for the correction", "known_error": "Seventeen donors' levels were 0.19 eV from measured ones on average, but the six deeper than 0.1 eV were 0.4 off and the worst 1.7."}, "notes": ["Charges from +1 to −1 were calculated, in a supercell of 80 atoms whose images lie 11.4 Å apart. There, at one mean-value k-point, away from Γ, VASP relaxed twelve defect structures with PBEsol, and then, with r²SCAN, the best at each charge that the defect held. A relaxation stops, often at its first step in the second functional, once it is predicted to gain under 4 meV more in the first or 8 meV in the second, and that gain is counted. One that runs out of steps may have up to 50 meV left. The size correction (after Kumagai and Oba) uses a static permittivity of 17.0 to 19.3 by axis. Of three sites it is on the one that is lowest at a charge of +1, by 0.80 and 1.28 eV in PBEsol. Its other charges were started only there, and on another site its levels may differ.", "Only the nearest neighbours are listed, so longer bonds may be left out.", "A shallow level's depth isn't the hybrid's own, since the model takes its mass and permittivity from the study in r²SCAN."], "caution": "Some of these results are doubtful; see the notes after them.", "values": {"host_band_gap_eV": 1.21, "stable_charges": [1, 0], "transition_levels": [{"charges": "+1/0", "above_valence_band_eV": 1.19, "below_conduction_band_eV": 0.02, "kind": "shallow donor"}]}, "structure": {"cell": {"a": 4.359, "b": 12.88, "c": 7.904, "beta": 93.62}, "sites": [["La", "4e", 0.1724, 0.1876, 0.0402], ["Si", "4e", 0.4724, 0.5542, 0.82], ["P", "4e", 0.1601, 0.058, 0.4555], ["P", "4e", 0.3213, 0.7099, 0.7429], ["P", "4e", 0.3321, 0.526, 0.3986]], "relaxed_in": "r²SCAN", "starting_structure": "a calculated one from the Open Quantum Materials Database"}, "ground_state": {"method": "r²SCAN", "program": "our DFT code", "energy_above_hull_meV_per_atom": 5, "magnetic_order": "none"}, "notes_on_the_results": {"notes": ["VASP then ran DD-RSH-CAM on three of the defect's structures and on the perfect cell, with the atoms held. Those are the states that were stable in r²SCAN or might become so, and the hybrid hasn't tested any other charge. The valence-band top is the perfect cell's highest level, moved by r²SCAN's step from its k-point to the true top, and the gap of 1.2 eV is DD-RSH-CAM's by our DFT code. DD-RSH-CAM's share of exact exchange falls from 100% at short range to 9% at long range, which is the inverse of the crystal's electronic permittivity, and is half way between at 0.4 Å.", "As the Fermi level rises through the gap, the defect's charge goes from +1 to 0. (+1/0) is shallow: no deeper state of its electron was found, and a hydrogen-like model with a calculated band mass of 0.5 free-electron masses binds it by roughly 0.021 eV. No negative state was found to be stable in the gap (though the crossing (+1/−1) lies only 0.21 eV inside the conduction band).", "Counting from the valence-band top, the study from r²SCAN's energies, in HSE06's gap of 1.3 eV, has (+1/0) shallow, about 0.021 eV from the conduction-band bottom by a hydrogen-like model.", "At a charge of +1, it has 1 Si at 2.15 Å, where P had 1 Si at 2.19 Å.", "In DD-RSH-CAM some of the charge is in a band at a charge of 0, so that state is left out.", "Much of the conduction-band bottom lies on La, whose 4f levels r²SCAN misplaces, so the defect's levels are less sure than usual.", "These further numbers aren't settled. A state at a charge of 0 isn't counted, since some of the charge is in a band. If it is counted, then by DD-RSH-CAM's own states, at +1, 0 and −1, (+1/0) lies 0.03 eV inside the conduction band. The energy of so spread an electron depends on the cell. At its one k-point, the perfect crystal's lowest empty level lies 0.31 eV above the conduction-band bottom, and the electron gains up to 0.14 eV by exchange with itself.", "The remaining notes are on the crystal's structure and ground state.", "The crystal lies 5 meV per atom above another structure of this formula, one from the Materials Project in space group Pna2_1.", "At its size, the gap in r²SCAN is typically 20 to 40% too narrow, by our tests, and can be under half the real one."]}, "run_times": {"this_property": ["Our DFT code, r²SCAN DFPT permittivity and Born charges with their ground state (20 atoms, 56 k-points, further k-points of its own for the field's response): 1.9 min on 16 vCPUs (AMD EPYC).", "Our DFT code, RPA@r²SCAN dielectric matrix at one q-point with its ground state (20 atoms, 2 k-points, 1,847 empty bands, 150 eV screening cutoff): 62 s on 16 vCPUs (AMD EPYC).", "Our DFT code, DD-RSH-CAM single point (20 atoms, 54 k-points): 2.7 min on 32 vCPUs (AMD EPYC).", "Our DFT code, DD-RSH-CAM's screened stand-in single point with band energies (20 atoms, 54 k-points, bands at 5 k-points): 5.0 min on 32 vCPUs (AMD EPYC).", "Our DFT code, r²SCAN single point (20 atoms, 24 k-points): 12 s on 4 vCPUs (AMD EPYC).", "Our DFT code, HSE06 single point with band energies (20 atoms, 54 k-points, bands at 5 k-points): 4.9 min on 32 vCPUs (AMD EPYC).", "Our DFT code, r²SCAN single point with band energies (20 atoms, 48 k-points, bands at 4 k-points): 16 s on 4 vCPUs (AMD EPYC).", "Our DFT code, r²SCAN DFPT Γ-point phonons, permittivity and Born charges with their ground state (20 atoms, 56 k-points, further k-points of its own for the field's response): 2.0 min on 16 vCPUs (AMD EPYC).", "pydefect, finite-size charge corrections, 18 runs: 2 to 6 s each on 4 vCPUs, summing to 53 s.", "Its runs, timed or not, include those on the perfect crystal, and the semilocal search for the defect's structures."]}}